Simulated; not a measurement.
{"material": "HfB₂ on Ge(111)", "family": "metallic compounds on silicon and germanium", "design": {"semiconductor": "Ge", "face": "(111)", "contact": "HfB2"}, "name": "HfB₂ on Ge(111)", "semiconductor": "Ge", "semiconductor_face": "(111)", "contact": "HfB2", "contact_structure": "AlB₂ type", "contact_space_group": "P6/mmm", "spin": "none, so any magnetic order is left out", "terminating_element": null, "segregated_element": null, "method": "Periodic cells of alternating semiconductor and contact, each with two interfaces and its own orientation of the contact, which takes the strain. The learned potential PET-MAD chose each cell's endings and arrangement. Our DFT code then relaxed all but the semiconductor's middle in r²SCAN (PAW, 480 eV). A barrier joins r²SCAN's Fermi level to the bulk's HSE06 band edges through the electrostatic potential in that middle, with spin–orbit coupling in the valence edge. It and the interface energy are means of the cell's two interfaces. The interface energy is against the bulk semiconductor and the strained contact, whose strain energy is the learned potential's, at the chemical potentials given, which are in the middle of any range that is left free, and against the pure element for any added atoms. That with no reservoir has each cell at the potentials that favour it least, of those that the two crystals allow. A relaxation has settled once its forces are under 0.12 eV/Å and the next step promises under 0.03 eV, or once they are under 0.35 eV/Å and two steps have gained under 0.03 eV.", "check_against_measurements": {"summary": "This method failed its comparison with measurements on such contacts. Against published barriers of 12 compound contacts on Si and Ge, half of them sputtered nitrides and most with one reading, it was 0.30 eV off (root mean square). The difference between two contacts was 0.36 eV off, which is worse than the 0.26 eV of predicting none, and had the right sign in only 7 of 18 pairs that differ by 0.2 eV or more. Three of the nitrides, including the worst miss, had an amorphous layer at the interface, which the calculation lacks, but it fails without them too. SiGe and interface energies are unchecked. So these values are this method's, and aren't known to be a real contact's.", "properties": {}}, "known_limit": "In the comparison with measurements, six of the seven contacts on Ge whose electron barriers were calculated under 0.35 eV measure 0.49 to 0.60 eV. So a low calculated electron barrier on Ge, or a high one for holes, is probably not a real contact's.", "notes": ["every interface is clean and at 0 K; the search lets the outer 3 to 4 Å of each crystal mix, which for a reactive metal can take up most or all of the contact, as that may be only 11 Å thick", "the search is short and can miss the lowest arrangement, and the barriers have no image lowering or band bending", "the k-mesh is shifted to leave out the zone's centre, so states at a band's very edge aren't sampled; a negative barrier means that the Fermi level lies in the band, and its size is rough", "VASP supplied the band edges' small steps from the k-mesh to the true extrema, and the spin–orbit shift"], "caution": "Some of these results are doubtful; see the notes after them.", "electron_barrier_eV": 0.67, "hole_barrier_eV": -0.01, "hse06_band_gap_eV": 0.65, "interface_energy_J_per_m2": 2.02, "interface_energy_with_no_reservoir_J_per_m2": 3.43, "values_are": "means over the cells", "cells_without_a_result": 0, "barrier_standard_error_eV": 0.1, "barrier_standard_error_is": "from the 0.14 eV by which such a contact's cells usually scatter", "chemical_potentials_against_the_elements_eV": {"Ge": 0.0, "Hf": -1.6, "B": -0.8}, "cells": [{"contact_face": "(10-10)", "contact_strains_percent": [-0.1, -4.0], "area_angstrom2": 41.8, "formula": "B40Ge44Hf24", "electron_barrier_eV": 0.71, "hole_barrier_eV": -0.06, "interface_energy_J_per_m2": 2.0, "k_mesh": [4, 4, 1], "largest_force_eV_per_angstrom": 0.08, "relaxation_settled": true, "thickest_mixed_layer_angstrom": 0.0, "contact_atoms": 64, "contact_atoms_over_3.6_angstrom_from_the_semiconductors": 48, "structure_from_the_learned_potential": {"lattice_angstrom": [[0.0, 6.951, 0.0], [-6.02, -3.476, 0.0], [0.678, -1.346, 39.388]], "species": ["Hf", "Hf", "Hf", "Hf", "B", "B", "B", "B", "B", "B", "B", "B", "Hf", "Hf", "Hf", "Hf", "Ge", "Ge", "Ge", "Ge", "Ge", "Ge", "Ge", "Ge", "Ge", "Ge", "Ge", "Ge", "Ge", "Ge", "Ge", "Ge", "Ge", "Ge", "Ge", "Ge", "Ge", "Ge", "Ge", "Ge", "Ge", "Ge", "Ge", "Ge", "Ge", "Ge", "Ge", "Ge", "Ge", "Ge", "Ge", "Ge", "Ge", "Ge", "Ge", "Ge", "Ge", "Ge", "Ge", "Ge", "Hf", "Hf", "Hf", "Hf", "B", "B", "B", "B", "B", "B", "B", "B", "Hf", "Hf", "Hf", "Hf", "B", "B", "B", "B", "B", "B", "B", "B", "Hf", "Hf", "Hf", "Hf", "B", "B", "B", "B", "B", "B", "B", "B", "Hf", "Hf", "Hf", "Hf", "B", "B", "B", "B", "B", "B", "B", "B"], "cartesian_positions_angstrom": [[-5.984, 0.029, -15.612], [-2.974, 1.768, -15.613], [-1.472, 6.11, -15.606], [-4.475, 4.376, -15.606], [-5.23, 2.199, -14.71], [-0.717, 1.334, -14.709], [-3.724, -0.409, -14.67], [-2.223, 3.942, -14.669], [-5.981, 3.504, -13.873], [-4.475, 0.896, -13.856], [-1.467, 2.638, -13.854], [-2.971, 5.243, -13.767], [-2.185, 0.503, -12.856], [-5.284, -1.288, -12.852], [-0.664, 4.823, -12.855], [-3.767, 3.032, -12.85], [-2.972, 5.245, -11.384], [-1.532, 2.751, -11.09], [-4.414, 0.788, -11.092], [-5.995, 3.504, -11.09], [-1.939, 3.426, -8.663], [-4.022, 0.082, -8.67], [-6.017, 3.476, -8.61], [-3.98, 4.653, -7.869], [-6.015, 1.167, -7.767], [-1.997, 1.156, -7.766], [-2.007, 1.158, -5.325], [-4.013, -2.317, -5.325], [0.0, 4.634, -5.325], [0.0, 2.317, -4.506], [-2.007, 5.793, -4.506], [-4.013, 2.317, -4.506], [0.0, 2.317, -2.048], [-2.007, -1.158, -2.048], [-4.013, 2.317, -2.048], [-4.013, 0.0, -1.229], [0.0, 6.951, -1.229], [-2.007, 3.476, -1.229], [-4.013, 0.0, 1.229], [0.0, 0.0, 1.229], [-2.007, 3.476, 1.229], [-2.007, 1.158, 2.048], [-4.013, 4.634, 2.048], [0.0, 4.634, 2.048], [-2.007, 1.158, 4.506], [-4.013, -2.317, 4.506], [0.0, 4.634, 4.506], [0.0, 2.317, 5.325], [-2.007, 5.793, 5.325], [-4.013, 2.317, 5.325], [-0.002, 2.313, 7.766], [-4.022, 2.326, 7.766], [-2.037, -1.172, 7.867], [-6.022, -3.471, 8.613], [-4.078, 0.056, 8.661], [-1.995, 3.398, 8.664], [-0.039, -0.007, 11.089], [-4.493, 0.725, 11.082], [-1.619, 2.697, 11.083], [-3.055, -1.753, 11.397], [-0.736, 4.78, 12.848], [-3.841, 2.986, 12.853], [-2.257, 0.46, 12.853], [-5.36, -1.331, 12.858], [-3.048, -1.752, 13.768], [-1.543, 2.595, 13.86], [-4.551, 0.852, 13.861], [-0.037, -0.015, 13.878], [-2.298, 3.899, 14.672], [-3.798, -0.453, 14.674], [-5.305, 2.156, 14.714], [-0.792, 1.29, 14.714], [-1.548, -0.885, 15.606], [-4.55, -2.618, 15.607], [-3.049, 1.724, 15.613], [-0.039, 3.462, 15.613], [-3.798, -0.452, 16.537], [-0.79, 1.288, 16.552], [-5.306, 2.159, 16.553], [-2.297, 3.899, 16.536], [-4.552, 0.853, 17.434], [-1.544, 2.594, 17.433], [-0.038, -0.014, 17.437], [-3.047, -1.752, 17.434], [-0.791, 4.766, 18.338], [-3.801, 3.028, 18.338], [-2.296, 0.421, 18.338], [-5.306, -1.317, 18.338], [-4.552, 0.853, 19.247], [-1.543, 2.594, 19.246], [-0.038, -0.014, 19.248], [-3.047, -1.752, 19.247], [-5.305, 2.158, 20.143], [-2.295, 3.896, 20.144], [-0.791, 1.291, 20.144], [-3.799, -0.45, 20.145], [-1.543, -0.882, 21.049], [-4.553, -2.62, 21.049], [-3.048, 1.725, 21.049], [-0.039, 3.463, 21.049], [-5.305, 2.158, 21.954], [-2.295, 3.896, 21.958], [-0.791, 1.291, 21.958], [-3.799, -0.45, 21.958], [-0.037, -0.015, 22.839], [-3.045, -1.755, 22.855], [-1.544, 2.596, 22.855], [-4.553, 0.856, 22.839]]}, "structure_relaxed_in_r2scan": {"lattice_angstrom": [[0.0, 6.951, 0.0], [-6.02, -3.476, 0.0], [0.675, -1.344, 39.48]], "species": ["Hf", "Hf", "Hf", "Hf", "B", "B", "B", "B", "B", "B", "B", "B", "Hf", "Hf", "Hf", "Hf", "Ge", "Ge", "Ge", "Ge", "Ge", "Ge", "Ge", "Ge", "Ge", "Ge", "Ge", "Ge", "Ge", "Ge", "Ge", "Ge", "Ge", "Ge", "Ge", "Ge", "Ge", "Ge", "Ge", "Ge", "Ge", "Ge", "Ge", "Ge", "Ge", "Ge", "Ge", "Ge", "Ge", "Ge", "Ge", "Ge", "Ge", "Ge", "Ge", "Ge", "Ge", "Ge", "Ge", "Ge", "Hf", "Hf", "Hf", "Hf", "B", "B", "B", "B", "B", "B", "B", "B", "Hf", "Hf", "Hf", "Hf", "B", "B", "B", "B", "B", "B", "B", "B", "Hf", "Hf", "Hf", "Hf", "B", "B", "B", "B", "B", "B", "B", "B", "Hf", "Hf", "Hf", "Hf", "B", "B", "B", "B", "B", "B", "B", "B"], "cartesian_positions_angstrom": [[-5.981, 0.025, -15.648], [-2.971, 1.764, -15.648], [-1.464, 6.109, -15.642], [-4.477, 4.369, -15.642], [-5.227, 2.196, -14.745], [-0.714, 1.331, -14.744], [-3.72, -0.413, -14.704], [-2.222, 3.938, -14.701], [-5.98, 3.502, -13.888], [-4.475, 0.892, -13.875], [-1.467, 2.634, -13.873], [-2.97, 5.239, -13.784], [-2.18, 0.505, -12.9], [-5.288, -1.294, -12.896], [-0.647, 4.818, -12.9], [-3.767, 3.019, -12.884], [-2.963, 5.242, -11.403], [-1.515, 2.77, -11.074], [-4.39, 0.748, -11.061], [-6.0, 3.5, -11.075], [-1.961, 3.423, -8.656], [-4.039, 0.084, -8.639], [-6.039, 3.47, -8.601], [-3.995, 4.651, -7.861], [-6.033, 1.157, -7.753], [-2.005, 1.161, -7.751], [-2.007, 1.158, -5.325], [-4.013, -2.317, -5.325], [0.0, 4.634, -5.325], [0.0, 2.317, -4.506], [-2.007, 5.793, -4.506], [-4.013, 2.317, -4.506], [0.0, 2.317, -2.048], [-2.007, -1.158, -2.048], [-4.013, 2.317, -2.048], [-4.013, 0.0, -1.229], [0.0, 6.951, -1.229], [-2.007, 3.476, -1.229], [-4.013, 0.0, 1.229], [0.0, 0.0, 1.229], [-2.007, 3.476, 1.229], [-2.007, 1.158, 2.048], [-4.013, 4.634, 2.048], [0.0, 4.634, 2.048], [-2.007, 1.158, 4.506], [-4.013, -2.317, 4.506], [0.0, 4.634, 4.506], [0.0, 2.317, 5.325], [-2.007, 5.793, 5.325], [-4.013, 2.317, 5.325], [0.014, 2.326, 7.75], [-4.013, 2.319, 7.746], [-2.025, -1.168, 7.855], [-6.0, -3.464, 8.588], [-4.058, 0.059, 8.655], [-1.981, 3.402, 8.628], [-0.021, -0.025, 11.057], [-4.517, 0.733, 11.067], [-1.634, 2.743, 11.048], [-3.057, -1.764, 11.378], [-0.734, 4.78, 12.874], [-3.839, 2.98, 12.878], [-2.254, 0.465, 12.856], [-5.373, -1.333, 12.871], [-3.05, -1.754, 13.756], [-1.545, 2.593, 13.845], [-4.553, 0.85, 13.842], [-0.04, -0.016, 13.859], [-2.3, 3.897, 14.677], [-3.798, -0.454, 14.671], [-5.306, 2.154, 14.715], [-0.793, 1.288, 14.714], [-1.543, -0.884, 15.612], [-4.556, -2.624, 15.612], [-3.049, 1.72, 15.617], [-0.04, 3.46, 15.617], [-3.8, -0.456, 16.536], [-0.793, 1.286, 16.552], [-5.306, 2.156, 16.552], [-2.299, 3.899, 16.538], [-4.552, 0.85, 17.443], [-1.546, 2.594, 17.444], [-0.039, -0.016, 17.45], [-3.049, -1.754, 17.443], [-0.792, 4.763, 18.347], [-3.801, 3.025, 18.347], [-2.296, 0.418, 18.346], [-5.306, -1.32, 18.348], [-4.552, 0.852, 19.272], [-1.545, 2.592, 19.271], [-0.039, -0.016, 19.273], [-3.049, -1.754, 19.271], [-5.306, 2.156, 20.17], [-2.296, 3.894, 20.172], [-0.793, 1.288, 20.172], [-3.8, -0.451, 20.172], [-1.544, -0.885, 21.098], [-4.553, -2.622, 21.098], [-3.049, 1.722, 21.098], [-0.039, 3.46, 21.097], [-5.306, 2.156, 21.995], [-2.296, 3.894, 22.002], [-0.792, 1.291, 22.002], [-3.8, -0.453, 22.001], [-0.039, -0.016, 22.894], [-3.046, -1.759, 22.908], [-1.546, 2.597, 22.909], [-4.552, 0.854, 22.893]]}}, {"contact_face": "(0001)", "contact_strains_percent": [-2.3, -2.3], "area_angstrom2": 97.6, "formula": "B96Ge107Hf60", "electron_barrier_eV": 0.62, "hole_barrier_eV": 0.03, "interface_energy_J_per_m2": 2.04, "k_mesh": [4, 4, 1], "largest_force_eV_per_angstrom": 0.062, "relaxation_settled": true, "thickest_mixed_layer_angstrom": 0.0, "contact_atoms": 156, "contact_atoms_over_3.6_angstrom_from_the_semiconductors": 132, "structure_from_the_learned_potential": {"lattice_angstrom": [[-2.007, 10.427, 0.0], [-8.027, -6.951, 0.0], [-1.339, -3.482, 40.635]], "species": ["B", "B", "B", "B", "B", "B", "B", "B", "B", "B", "B", "B", "B", "B", "B", "B", "B", "B", "B", "B", "B", "B", "B", "B", "Hf", "Hf", "Hf", "Hf", "Hf", "Hf", "Hf", "Hf", "Hf", "Hf", "Hf", "Hf", "Ge", "Ge", "Ge", "Ge", "Ge", "Ge", "Ge", "Ge", "Ge", "Ge", "Ge", "Ge", "Ge", "Ge", "Ge", "Ge", "Ge", "Ge", "Ge", "Ge", "Ge", "Ge", "Ge", "Ge", "Ge", "Ge", "Ge", "Ge", "Ge", "Ge", "Ge", "Ge", "Ge", "Ge", "Ge", "Ge", "Ge", "Ge", "Ge", "Ge", "Ge", "Ge", "Ge", "Ge", "Ge", "Ge", "Ge", "Ge", "Ge", "Ge", "Ge", "Ge", "Ge", "Ge", "Ge", "Ge", "Ge", "Ge", "Ge", "Ge", "Ge", "Ge", "Ge", "Ge", "Ge", "Ge", "Ge", "Ge", "Ge", "Ge", "Ge", "Ge", "Ge", "Ge", "Ge", "Ge", "Ge", "Ge", "Ge", "Ge", "Ge", "Ge", "Ge", "Ge", "Ge", "Ge", "Ge", "Ge", "Ge", "Ge", "Ge", "Ge", "Ge", "Ge", "Ge", "Ge", "Ge", "Ge", "Ge", "Ge", "Ge", "Ge", "Ge", "Ge", "Ge", "Ge", "Ge", "Hf", "Hf", "Hf", "Hf", "Hf", "Hf", "Hf", "Hf", "Hf", "Hf", "Hf", "Hf", "B", "B", "B", "B", "B", "B", "B", "B", "B", "B", "B", "B", "B", "B", "B", "B", "B", "B", "B", "B", "B", "B", "B", "B", "Hf", "Hf", "Hf", "Hf", "Hf", "Hf", "Hf", "Hf", "Hf", "Hf", "Hf", "Hf", "B", "B", "B", "B", "B", "B", "B", "B", "B", "B", "B", "B", "B", "B", "B", "B", "B", "B", "B", "B", "B", "B", "B", "B", "Hf", "Hf", "Hf", "Hf", "Hf", "Hf", "Hf", "Hf", "Hf", "Hf", "Hf", "Hf", "B", "B", "B", "B", "B", "B", "B", "B", "B", "B", "B", "B", "B", "B", "B", "B", "B", "B", "B", "B", "B", "B", "B", "B", "Hf", "Hf", "Hf", "Hf", "Hf", "Hf", "Hf", "Hf", "Hf", "Hf", "Hf", "Hf"], "cartesian_positions_angstrom": [[-4.003, -2.308, -15.105], [-5.68, -1.727, -15.097], [-5.676, 6.375, -15.098], [-2.661, -1.148, -15.097], [-7.025, -2.901, -15.067], [-3.006, 0.604, -15.069], [-3.987, 5.798, -15.068], [-6.014, 0.01, -15.064], [-7.013, 5.218, -15.064], [-2.998, 8.7, -15.064], [-1.668, 1.762, -15.05], [-8.698, -2.322, -15.048], [-3.653, 4.059, -15.049], [-4.674, 1.169, -15.05], [-6.682, -4.628, -15.048], [-2.664, 6.959, -15.048], [-1.997, 3.484, -15.038], [-5.006, 2.897, -15.04], [-8.011, -5.779, -15.04], [-9.028, -0.568, -15.039], [-7.692, 0.592, -15.029], [-6.68, 3.473, -15.03], [-9.681, 2.91, -15.029], [-8.018, 2.326, -15.028], [-7.335, -1.178, -13.398], [-5.324, 4.668, -13.4], [-1.36, 0.014, -13.4], [-5.334, -3.431, -13.387], [-4.312, -0.592, -13.386], [-4.372, 7.528, -13.385], [-6.346, 1.718, -13.293], [-9.382, 1.183, -13.293], [-8.326, 4.079, -13.293], [-8.353, -4.072, -13.263], [-3.356, 2.343, -13.266], [-2.307, 5.233, -13.264], [-6.144, 6.016, -11.17], [-2.106, -1.372, -11.171], [-5.751, -1.141, -11.169], [-8.02, 2.324, -11.162], [-2.005, 3.494, -11.113], [-3.794, 0.747, -11.06], [-6.742, -3.663, -11.058], [-3.465, 6.423, -11.056], [-8.262, -0.189, -11.047], [-5.72, 3.372, -11.045], [-8.061, -6.628, -11.042], [-3.968, 0.086, -8.667], [-6.106, -3.482, -8.658], [-3.953, 6.875, -8.658], [-2.001, 3.477, -8.64], [-5.954, 3.442, -8.586], [-8.082, -0.033, -8.587], [-8.019, -6.879, -8.584], [-4.006, -2.315, -7.917], [-6.029, 1.124, -7.795], [-2.024, 8.142, -7.793], [-7.982, 4.639, -7.793], [-1.991, 1.199, -7.752], [-8.06, -2.326, -7.752], [-3.98, 4.606, -7.751], [-8.027, -2.317, -5.325], [-2.007, 8.11, -5.325], [-6.02, 1.158, -5.325], [-8.027, 4.634, -5.325], [-2.007, 1.158, -5.325], [-4.013, 4.634, -5.325], [-4.013, -2.317, -5.325], [-6.02, -1.158, -4.506], [-8.027, 2.317, -4.506], [-4.013, 2.317, -4.506], [-6.02, 5.793, -4.506], [-8.027, -4.634, -4.506], [-2.007, 5.793, -4.506], [-2.007, -1.158, -4.506], [-6.02, -1.158, -2.048], [-8.027, 2.317, -2.048], [-4.013, 2.317, -2.048], [-6.02, 5.793, -2.048], [-8.027, -4.634, -2.048], [-2.007, 5.793, -2.048], [-2.007, -1.158, -2.048], [-4.013, 0.0, -1.229], [-6.02, 3.476, -1.229], [-2.007, 3.476, -1.229], [-4.013, 6.951, -1.229], [-6.02, -3.476, -1.229], [-8.027, 0.0, -1.229], [-2.007, 10.427, -1.229], [-4.013, 0.0, 1.229], [-6.02, 3.476, 1.229], [-2.007, 3.476, 1.229], [-4.013, 6.951, 1.229], [-6.02, -3.476, 1.229], [-8.027, 0.0, 1.229], [0.0, 0.0, 1.229], [-2.007, 1.158, 2.048], [-4.013, 4.634, 2.048], [-8.027, -2.317, 2.048], [-2.007, 8.11, 2.048], [-4.013, -2.317, 2.048], [-6.02, 1.158, 2.048], [-8.027, 4.634, 2.048], [-2.007, 1.158, 4.506], [-4.013, 4.634, 4.506], [-8.027, -2.317, 4.506], [-2.007, 8.11, 4.506], [-4.013, -2.317, 4.506], [-6.02, 1.158, 4.506], [-8.027, 4.634, 4.506], [-8.027, -4.634, 5.325], [-2.007, 5.793, 5.325], [-6.02, -1.158, 5.325], [-8.027, 2.317, 5.325], [-2.007, -1.158, 5.325], [-4.013, 2.317, 5.325], [-6.02, 5.793, 5.325], [-1.97, 5.79, 7.731], [-8.083, 2.292, 7.75], [-6.043, -1.095, 7.749], [-8.006, -4.65, 7.81], [-2.062, -1.166, 7.815], [-4.006, 2.381, 7.802], [-8.044, 0.006, 8.606], [-4.087, 0.081, 8.603], [-1.93, 3.526, 8.652], [-6.061, -3.354, 8.652], [-6.105, 3.384, 8.654], [-2.046, 10.362, 8.636], [-3.904, 6.935, 8.7], [-6.018, 5.799, 7.938], [-4.499, 0.383, 11.035], [-1.222, 3.852, 11.052], [-8.141, 0.028, 11.081], [-6.467, -2.828, 11.064], [-2.246, 9.862, 11.065], [-6.458, 2.674, 11.04], [-2.963, 6.598, 11.079], [-6.249, -5.526, 11.15], [-4.116, 4.093, 11.081], [-2.039, 1.282, 11.158], [-3.046, -1.947, 11.137], [-5.935, 5.958, 11.218], [-6.68, 1.134, 13.272], [-7.694, -1.751, 13.288], [-1.668, 7.555, 13.318], [-4.688, -1.187, 13.344], [-0.642, 2.296, 13.315], [-3.68, 1.771, 13.336], [-2.668, 4.65, 13.373], [-8.681, 3.45, 13.385], [-1.696, -0.573, 13.366], [-5.713, 4.081, 13.374], [-4.668, 6.942, 13.412], [-5.659, -4.07, 13.426], [-3.35, 0.005, 15.045], [-6.358, -0.583, 15.048], [-2.329, 2.894, 15.045], [-1.324, 5.798, 15.05], [-5.017, 0.577, 15.046], [-8.021, -0.005, 15.049], [-8.35, 1.722, 15.061], [-5.352, 2.312, 15.053], [-0.333, 0.576, 15.058], [-7.359, -3.477, 15.061], [-0.993, 4.051, 15.055], [-3.336, 8.113, 15.069], [-6.025, -2.315, 15.07], [-4.34, 5.209, 15.079], [-4.341, -2.893, 15.083], [-7.017, 2.878, 15.07], [-7.355, 4.623, 15.091], [-2.005, 9.264, 15.069], [-2.005, 1.163, 15.061], [-7.022, -5.225, 15.08], [-2.992, 6.376, 15.08], [-4.009, 3.478, 15.07], [-3.012, -1.733, 15.084], [-6.012, 5.788, 15.11], [-5.685, -4.054, 16.82], [-6.683, 1.154, 16.806], [-7.689, -1.737, 16.805], [-0.667, 2.317, 16.809], [-1.669, -0.575, 16.808], [-8.693, 3.47, 16.813], [-1.663, 7.529, 16.809], [-2.665, 4.632, 16.806], [-3.675, 1.737, 16.802], [-4.681, -1.153, 16.807], [-4.674, 6.953, 16.822], [-5.679, 4.048, 16.82], [-7.352, 4.632, 18.57], [-6.349, -0.581, 18.565], [-7.353, -3.476, 18.567], [-0.329, 0.578, 18.568], [-3.337, 8.11, 18.568], [-8.354, 1.736, 18.567], [-1.331, 5.791, 18.565], [-2.335, 2.895, 18.566], [-3.339, 0.0, 18.566], [-4.343, -2.896, 18.569], [-4.34, 5.212, 18.569], [-5.344, 2.314, 18.567], [-6.014, 5.791, 18.572], [-5.01, 0.578, 18.566], [-6.015, -2.318, 18.568], [-7.018, -5.216, 18.569], [-2.001, 9.266, 18.568], [-7.018, 2.893, 18.569], [-8.02, -0.002, 18.565], [-0.997, 4.053, 18.566], [-2.002, 1.157, 18.567], [-3.005, -1.737, 18.568], [-3.002, 6.37, 18.568], [-4.005, 3.473, 18.568], [-5.68, -4.054, 20.323], [-6.682, 1.158, 20.322], [-7.687, -1.737, 20.323], [-0.664, 2.318, 20.322], [-1.667, -0.578, 20.323], [-8.69, 3.475, 20.324], [-1.666, 7.53, 20.323], [-2.668, 4.635, 20.323], [-3.672, 1.738, 20.324], [-4.676, -1.157, 20.323], [-4.675, 6.953, 20.321], [-5.678, 4.055, 20.323], [-7.35, 4.634, 22.075], [-6.348, -0.58, 22.079], [-7.353, -3.475, 22.077], [-0.329, 0.58, 22.078], [-3.336, 8.11, 22.079], [-8.353, 1.735, 22.078], [-1.33, 5.793, 22.08], [-2.334, 2.898, 22.079], [-3.337, 0.0, 22.08], [-4.339, -2.895, 22.077], [-4.338, 5.216, 22.077], [-5.343, 2.315, 22.078], [-6.011, 5.794, 22.076], [-5.009, 0.579, 22.079], [-6.014, -2.315, 22.078], [-7.018, -5.213, 22.076], [-2.001, 9.266, 22.078], [-7.015, 2.894, 22.076], [-8.019, -0.001, 22.08], [-0.996, 4.055, 22.08], [-2.0, 1.158, 22.08], [-3.003, -1.738, 22.079], [-3.002, 6.372, 22.079], [-4.004, 3.475, 22.078], [-5.681, -4.045, 23.823], [-6.68, 1.152, 23.84], [-7.689, -1.734, 23.845], [-0.67, 2.322, 23.84], [-1.668, -0.579, 23.838], [-8.694, 3.472, 23.823], [-1.664, 7.528, 23.846], [-2.665, 4.639, 23.845], [-3.669, 1.739, 23.839], [-4.676, -1.153, 23.838], [-4.668, 6.959, 23.84], [-5.671, 4.055, 23.823]]}, "structure_relaxed_in_r2scan": {"lattice_angstrom": [[-2.007, 10.427, 0.0], [-8.027, -6.951, 0.0], [-1.333, -3.484, 40.711]], "species": ["B", "B", "B", "B", "B", "B", "B", "B", "B", "B", "B", "B", "B", "B", "B", "B", "B", "B", "B", "B", "B", "B", "B", "B", "Hf", "Hf", "Hf", "Hf", "Hf", "Hf", "Hf", "Hf", "Hf", "Hf", "Hf", "Hf", "Ge", "Ge", "Ge", "Ge", "Ge", "Ge", "Ge", "Ge", "Ge", "Ge", "Ge", "Ge", "Ge", "Ge", "Ge", "Ge", "Ge", "Ge", "Ge", "Ge", "Ge", "Ge", "Ge", "Ge", "Ge", "Ge", "Ge", "Ge", "Ge", "Ge", "Ge", "Ge", "Ge", "Ge", "Ge", "Ge", "Ge", "Ge", "Ge", "Ge", "Ge", "Ge", "Ge", "Ge", "Ge", "Ge", "Ge", "Ge", "Ge", "Ge", "Ge", "Ge", "Ge", "Ge", "Ge", "Ge", "Ge", "Ge", "Ge", "Ge", "Ge", "Ge", "Ge", "Ge", "Ge", "Ge", "Ge", "Ge", "Ge", "Ge", "Ge", "Ge", "Ge", "Ge", "Ge", "Ge", "Ge", "Ge", "Ge", "Ge", "Ge", "Ge", "Ge", "Ge", "Ge", "Ge", "Ge", "Ge", "Ge", "Ge", "Ge", "Ge", "Ge", "Ge", "Ge", "Ge", "Ge", "Ge", "Ge", "Ge", "Ge", "Ge", "Ge", "Ge", "Ge", "Ge", "Ge", "Hf", "Hf", "Hf", "Hf", "Hf", "Hf", "Hf", "Hf", "Hf", "Hf", "Hf", "Hf", "B", "B", "B", "B", "B", "B", "B", "B", "B", "B", "B", "B", "B", "B", "B", "B", "B", "B", "B", "B", "B", "B", "B", "B", "Hf", "Hf", "Hf", "Hf", "Hf", "Hf", "Hf", "Hf", "Hf", "Hf", "Hf", "Hf", "B", "B", "B", "B", "B", "B", "B", "B", "B", "B", "B", "B", "B", "B", "B", "B", "B", "B", "B", "B", "B", "B", "B", "B", "Hf", "Hf", "Hf", "Hf", "Hf", "Hf", "Hf", "Hf", "Hf", "Hf", "Hf", "Hf", "B", "B", "B", "B", "B", "B", "B", "B", "B", "B", "B", "B", "B", "B", "B", "B", "B", "B", "B", "B", "B", "B", "B", "B", "Hf", "Hf", "Hf", "Hf", "Hf", "Hf", "Hf", "Hf", "Hf", "Hf", "Hf", "Hf"], "cartesian_positions_angstrom": [[-4.012, -2.314, -15.101], [-5.689, -1.732, -15.102], [-5.682, 6.37, -15.101], [-2.668, -1.152, -15.103], [-7.032, -2.896, -15.085], [-3.007, 0.593, -15.085], [-4.004, 5.79, -15.084], [-6.022, 0.004, -15.08], [-7.022, 5.214, -15.077], [-3.005, 8.695, -15.082], [-1.67, 1.753, -15.064], [-8.704, -2.318, -15.062], [-3.667, 4.052, -15.063], [-4.676, 1.16, -15.069], [-6.686, -4.626, -15.07], [-2.676, 6.954, -15.07], [-2.007, 3.48, -15.054], [-5.011, 2.891, -15.063], [-8.02, -5.78, -15.066], [-9.038, -0.574, -15.063], [-7.699, 0.585, -15.062], [-6.683, 3.471, -15.062], [-9.689, 2.907, -15.062], [-8.025, 2.322, -15.062], [-7.352, -1.173, -13.397], [-5.338, 4.651, -13.396], [-1.351, 0.002, -13.401], [-5.344, -3.445, -13.391], [-4.326, -0.593, -13.399], [-4.369, 7.532, -13.398], [-6.354, 1.73, -13.329], [-9.372, 1.167, -13.318], [-8.352, 4.066, -13.327], [-8.358, -4.052, -13.29], [-3.346, 2.317, -13.28], [-2.338, 5.228, -13.288], [-6.117, 6.044, -11.158], [-2.173, -1.372, -11.164], [-5.745, -1.19, -11.175], [-8.006, 2.314, -11.177], [-2.008, 3.486, -11.095], [-3.791, 0.796, -11.033], [-6.846, -3.658, -11.042], [-3.418, 6.353, -11.036], [-8.274, -0.18, -11.015], [-5.708, 3.345, -11.029], [-8.048, -6.648, -11.035], [-3.985, 0.086, -8.655], [-6.106, -3.496, -8.669], [-3.954, 6.89, -8.664], [-2.007, 3.479, -8.621], [-5.964, 3.456, -8.57], [-8.066, -0.034, -8.559], [-8.031, -6.901, -8.576], [-4.012, -2.319, -7.938], [-6.029, 1.136, -7.785], [-2.02, 8.129, -7.786], [-7.996, 4.633, -7.792], [-1.999, 1.19, -7.751], [-8.049, -2.335, -7.748], [-3.983, 4.62, -7.748], [-8.027, -2.317, -5.325], [-2.007, 8.11, -5.325], [-6.02, 1.158, -5.325], [-8.027, 4.634, -5.325], [-2.007, 1.158, -5.325], [-4.013, 4.634, -5.325], [-4.013, -2.317, -5.325], [-6.02, -1.158, -4.506], [-8.027, 2.317, -4.506], [-4.013, 2.317, -4.506], [-6.02, 5.793, -4.506], [-8.027, -4.634, -4.506], [-2.007, 5.793, -4.506], [-2.007, -1.158, -4.506], [-6.02, -1.158, -2.048], [-8.027, 2.317, -2.048], [-4.013, 2.317, -2.048], [-6.02, 5.793, -2.048], [-8.027, -4.634, -2.048], [-2.007, 5.793, -2.048], [-2.007, -1.158, -2.048], [-4.013, 0.0, -1.229], [-6.02, 3.476, -1.229], [-2.007, 3.476, -1.229], [-4.013, 6.951, -1.229], [-6.02, -3.476, -1.229], [-8.027, 0.0, -1.229], [-2.007, 10.427, -1.229], [-4.013, 0.0, 1.229], [-6.02, 3.476, 1.229], [-2.007, 3.476, 1.229], [-4.013, 6.951, 1.229], [-6.02, -3.476, 1.229], [-8.027, 0.0, 1.229], [0.0, 0.0, 1.229], [-2.007, 1.158, 2.048], [-4.013, 4.634, 2.048], [-8.027, -2.317, 2.048], [-2.007, 8.11, 2.048], [-4.013, -2.317, 2.048], [-6.02, 1.158, 2.048], [-8.027, 4.634, 2.048], [-2.007, 1.158, 4.506], [-4.013, 4.634, 4.506], [-8.027, -2.317, 4.506], [-2.007, 8.11, 4.506], [-4.013, -2.317, 4.506], [-6.02, 1.158, 4.506], [-8.027, 4.634, 4.506], [-8.027, -4.634, 5.325], [-2.007, 5.793, 5.325], [-6.02, -1.158, 5.325], [-8.027, 2.317, 5.325], [-2.007, -1.158, 5.325], [-4.013, 2.317, 5.325], [-6.02, 5.793, 5.325], [-1.97, 5.782, 7.737], [-8.059, 2.302, 7.744], [-6.03, -1.1, 7.744], [-8.004, -4.635, 7.796], [-2.05, -1.156, 7.798], [-3.997, 2.364, 7.794], [-8.036, 0.011, 8.585], [-4.072, 0.069, 8.63], [-1.942, 3.506, 8.65], [-6.057, -3.362, 8.633], [-6.067, 3.396, 8.637], [-2.026, 10.384, 8.594], [-3.884, 6.966, 8.667], [-6.003, 5.813, 7.979], [-4.682, 0.397, 11.055], [-1.229, 3.881, 11.045], [-8.128, 0.109, 11.063], [-6.605, -2.874, 11.021], [-2.218, 9.917, 11.028], [-6.439, 2.712, 11.034], [-3.038, 6.716, 11.07], [-6.317, -5.512, 11.11], [-4.105, 4.088, 11.05], [-2.103, 1.282, 11.066], [-3.184, -1.938, 11.076], [-5.939, 5.932, 11.151], [-6.676, 1.149, 13.274], [-7.686, -1.753, 13.278], [-1.669, 7.53, 13.308], [-4.67, -1.177, 13.348], [-0.651, 2.292, 13.3], [-3.666, 1.751, 13.331], [-2.661, 4.641, 13.363], [-8.676, 3.455, 13.374], [-1.684, -0.589, 13.332], [-5.691, 4.069, 13.382], [-4.675, 6.937, 13.403], [-5.662, -4.072, 13.415], [-3.342, -0.002, 15.051], [-6.354, -0.583, 15.041], [-2.324, 2.89, 15.05], [-1.321, 5.79, 15.05], [-5.011, 0.574, 15.049], [-8.017, -0.007, 15.044], [-8.349, 1.721, 15.054], [-5.345, 2.308, 15.053], [-0.328, 0.569, 15.054], [-7.354, -3.481, 15.056], [-0.988, 4.048, 15.052], [-3.334, 8.106, 15.063], [-6.021, -2.316, 15.068], [-4.334, 5.206, 15.08], [-4.342, -2.898, 15.083], [-7.014, 2.878, 15.071], [-7.352, 4.62, 15.088], [-1.999, 9.258, 15.063], [-1.997, 1.153, 15.054], [-7.018, -5.224, 15.075], [-2.99, 6.368, 15.079], [-4.002, 3.468, 15.073], [-3.003, -1.74, 15.082], [-6.01, 5.786, 15.107], [-5.682, -4.06, 16.833], [-6.682, 1.149, 16.823], [-7.684, -1.743, 16.822], [-0.663, 2.311, 16.823], [-1.664, -0.584, 16.824], [-8.689, 3.467, 16.828], [-1.661, 7.523, 16.826], [-2.662, 4.626, 16.824], [-3.672, 1.731, 16.822], [-4.677, -1.16, 16.824], [-4.672, 6.948, 16.832], [-5.675, 4.043, 16.832], [-7.352, 4.628, 18.586], [-6.348, -0.585, 18.584], [-7.351, -3.481, 18.584], [-0.328, 0.573, 18.585], [-3.337, 8.105, 18.585], [-8.354, 1.731, 18.585], [-1.33, 5.787, 18.585], [-2.334, 2.891, 18.584], [-3.337, -0.006, 18.584], [-4.341, -2.901, 18.587], [-4.339, 5.208, 18.586], [-5.343, 2.31, 18.584], [-6.012, 5.786, 18.587], [-5.008, 0.574, 18.583], [-6.012, -2.322, 18.586], [-7.016, -5.22, 18.586], [-1.999, 9.262, 18.586], [-7.015, 2.889, 18.584], [-8.018, -0.006, 18.583], [-0.995, 4.049, 18.584], [-1.998, 1.153, 18.583], [-3.002, -1.742, 18.586], [-3.0, 6.366, 18.585], [-4.003, 3.469, 18.587], [-5.679, -4.06, 20.35], [-6.681, 1.152, 20.348], [-7.685, -1.743, 20.348], [-0.664, 2.312, 20.349], [-1.664, -0.585, 20.351], [-8.688, 3.47, 20.349], [-1.665, 7.524, 20.348], [-2.666, 4.627, 20.349], [-3.672, 1.734, 20.35], [-4.675, -1.163, 20.35], [-4.675, 6.947, 20.348], [-5.676, 4.049, 20.35], [-7.351, 4.63, 22.111], [-6.348, -0.585, 22.114], [-7.353, -3.48, 22.112], [-0.33, 0.575, 22.113], [-3.336, 8.106, 22.113], [-8.354, 1.731, 22.113], [-1.331, 5.788, 22.116], [-2.335, 2.892, 22.114], [-3.338, -0.005, 22.116], [-4.34, -2.9, 22.114], [-4.34, 5.209, 22.112], [-5.344, 2.31, 22.112], [-6.01, 5.789, 22.112], [-5.009, 0.573, 22.112], [-6.012, -2.321, 22.114], [-7.017, -5.218, 22.11], [-1.999, 9.263, 22.113], [-7.016, 2.89, 22.111], [-8.018, -0.005, 22.112], [-0.996, 4.05, 22.113], [-1.999, 1.153, 22.114], [-3.002, -1.742, 22.112], [-3.001, 6.367, 22.114], [-4.004, 3.47, 22.114], [-5.679, -4.055, 23.866], [-6.679, 1.15, 23.873], [-7.686, -1.742, 23.876], [-0.667, 2.314, 23.872], [-1.666, -0.584, 23.877], [-8.691, 3.467, 23.867], [-1.666, 7.524, 23.876], [-2.666, 4.63, 23.874], [-3.672, 1.732, 23.875], [-4.674, -1.161, 23.877], [-4.673, 6.948, 23.872], [-5.674, 4.049, 23.865]]}}], "notes_on_the_results": {"notes": ["at hole barriers under 0.02 eV the Fermi level is inside r²SCAN's own valence band, whose holes may hold the barrier up", "the search could add or remove atoms at the chemical potentials given, as if from a reservoir, and the interface energy includes what that gained; had the two crystals been their only source, with pure elements left over, the same cells would give 3.43 J/m², or less if those elements reacted in turn"]}, "run_times": ["structure search with the learned potential PET-MAD, 4 runs (108 to 263 atoms): 423 to 1,602 s each on 16 vCPUs (AMD EPYC, Intel Xeon).", "r²SCAN relaxation in our DFT code (108 atoms): 106 s on 16 vCPUs (Intel Xeon).", "r²SCAN single point in our DFT code (108 atoms): 307 s on 16 vCPUs (AMD EPYC).", "r²SCAN relaxation in our DFT code (263 atoms): 358 s on 60 vCPUs (AMD EPYC).", "r²SCAN single point in our DFT code (263 atoms): 609 s on 60 vCPUs (Intel Xeon)."]}